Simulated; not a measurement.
{"material": "amorphous Nb₃₀Ti₂₇Ta₂₆La₁₇ oxide", "family": "optical oxide films and glasses", "design": {"base": "Ti", "second": "Ta", "second_percent": 26, "third": "La", "third_percent": 17, "fourth": "Nb", "fourth_percent": 30}, "nominal_atomic_percent": {"La": 5.32, "Nb": 9.39, "O": 68.7, "Ta": 8.14, "Ti": 8.45}, "method": "One cell of this glass, which learned potentials quenched from the melt and DFT then relaxed. One cell's values scatter about the glass's. Springs kept the hot anions from pairing. So fast a quench leaves more disorder than a real glass has, and the composition may really crystallise or unmix. VASP then calculated the cells in r²SCAN+rVV10 at one k-point, without spin. A cell counts as relaxed if no force is over 0.15 eV/Å. A learned potential proposes how the ions follow a strain or a field, and directions in which it slides are pinned. That can leave one cell's modulus a fifth too high. The moduli are Voigt's averages, an upper bound. Neighbours are counted within 1.32 times the cation's usual distance to its three nearest anions, and their means are over the cations. The mean bond length averages each kind of bond's median. The formation energy is from the elements' crystals and molecules, whose runs had their own cutoff and k-meshes, with no correction. The electrons' responses are plain r²SCAN's. The spectrum is of independent electrons on a finer mesh, with the empty bands raised by HSE06's shift. Tauc's line is fitted where α is 30,000 to 200,000 per cm, and no gap is given where it ends well below the cells' lowest transitions. The index is at 633 nm, from ε∞ in a finite field, with that spectrum's dispersion.", "check_against_measurements": {"summary": "Against measurements on dense films and bulk glasses of oxides and oxynitrides, this method's mean error, and its root-mean-square error in a change, were: density 1% low and 5% (45 cases); Young's modulus 18% low and 21% (29 cases); index 1% high and 3% (34 cases); dielectric constant κ 3% low and 37% (76 cases); Tauc gap 13% low and 23% (31 cases, and 1 with no value). Over amorphous materials of all sorts, they were 1% high and 2% for 50 bond lengths, and 1% high and 13% for 53 coordination numbers. No formation energy or thermal conductivity was compared.", "properties": {"density": {"bar": "met", "least_change_taken_as_resolved": "12%"}, "Young's modulus": {"bar": "missed, with an error in a change of 21% (23% among films), against a bar of 11% and 64% for predicting no change", "least_change_taken_as_resolved": "26%"}, "refractive index": {"bar": "missed, with an error in a change of 4.1% among films, against a bar of 3.5% and 19% for predicting no change", "least_change_taken_as_resolved": "7%"}, "dielectric constant κ": {"bar": "missed, with an error in a change of 37% (45% among films), against a bar of 15% and 90% for predicting no change", "least_change_taken_as_resolved": "57%"}, "Tauc gap": {"bar": "missed, with an error in a change of 23%, against a bar of 9% and 39% for predicting no change", "least_change_taken_as_resolved": "26%"}, "mean bond length": {"bar": "missed, with an error in a change of 2.7% among films, against a bar of 2% and 22% for predicting no change", "least_change_taken_as_resolved": "4%"}, "mean coordination number": {"bar": "missed, with an error in a change of 13% (15% among films), against a bar of 10% and 69% for predicting no change", "least_change_taken_as_resolved": "17%"}}}, "atoms_in_the_cell": {"La": 5, "Nb": 9, "O": 68, "Ta": 8, "Ti": 9}, "density_g_per_cm3": 5.474, "youngs_modulus_gpa": 88.095, "mean_coordination": 6.097, "mean_bond_length_angstrom": 2.077, "formation_energy_ev_per_atom": -3.17, "static_dielectric_constant": 20.668, "refractive_index": 2.141, "tauc_gap_ev": 4.198, "bulk_modulus_gpa": 78.307, "shear_modulus_gpa": 33.56, "electronic_dielectric_constant": 4.376, "hse06_gap_between_levels_at_gamma_ev": 4.322, "failures": [], "structure_from_the_learned_potential": {"cubic_cell_side_angstrom": 11.075, "positions_angstrom": {"La": [[6.857, 9.254, 0.541], [10.318, 3.005, 6.981], [6.704, 6.971, 4.599], [10.475, 7.806, 2.797], [1.93, 5.377, 4.957]], "Nb": [[3.447, 3.448, 10.457], [9.732, 6.881, 10.055], [4.722, 1.023, 1.3], [6.164, 10.909, 3.988], [10.231, 3.76, 3.071], [4.238, 4.894, 2.377], [7.855, 4.384, 9.671], [9.738, 6.953, 6.293], [5.282, 4.379, 7.269]], "O": [[10.639, 5.387, 6.17], [8.492, 9.186, 7.335], [0.974, 9.995, 7.239], [4.76, 1.092, 3.348], [10.579, 3.214, 1.27], [4.71, 10.444, 0.649], [0.599, 5.796, 10.003], [3.353, 9.191, 7.225], [4.466, 2.805, 6.912], [0.912, 1.404, 7.765], [5.424, 7.444, 0.249], [3.888, 5.188, 0.427], [6.391, 9.149, 9.281], [6.13, 2.437, 1.029], [10.677, 2.418, 9.683], [1.355, 3.167, 3.52], [1.651, 0.435, 10.52], [7.909, 6.695, 9.428], [2.879, 1.436, 5.358], [10.571, 10.568, 9.108], [3.323, 7.012, 9.29], [3.225, 0.569, 7.904], [8.084, 7.292, 1.801], [6.684, 5.107, 11.029], [6.022, 5.05, 5.745], [8.785, 1.784, 2.472], [5.277, 10.841, 5.693], [6.266, 9.139, 3.581], [11.028, 5.378, 3.286], [9.145, 8.772, 10.349], [1.74, 7.186, 7.287], [7.718, 0.565, 4.616], [9.053, 0.929, 7.959], [1.309, 8.931, 9.699], [7.898, 0.341, 10.692], [8.024, 6.569, 6.848], [0.178, 0.904, 2.933], [4.067, 1.734, 10.653], [2.701, 0.912, 2.049], [2.532, 3.256, 8.836], [0.883, 9.63, 1.424], [8.518, 4.572, 2.744], [5.992, 5.614, 2.62], [4.809, 4.297, 9.379], [2.528, 10.022, 4.911], [9.429, 9.973, 3.177], [1.639, 3.706, 0.067], [9.648, 4.639, 8.976], [3.888, 3.88, 4.109], [10.632, 8.715, 6.004], [3.702, 3.084, 1.779], [7.11, 3.89, 8.08], [5.78, 8.102, 6.618], [3.667, 5.426, 7.03], [8.317, 2.769, 10.525], [5.604, 6.522, 8.406], [1.436, 3.51, 6.364], [10.855, 7.652, 0.414], [3.01, 6.051, 2.881], [3.399, 7.399, 5.469], [10.472, 7.347, 8.384], [10.328, 0.184, 0.347], [6.675, 0.213, 1.975], [10.195, 0.338, 5.689], [9.906, 2.754, 4.635], [9.315, 5.312, 0.221], [9.024, 7.123, 4.549], [1.052, 7.583, 4.432]], "Ta": [[10.934, 4.001, 10.664], [10.052, 10.303, 7.197], [1.695, 8.639, 5.845], [7.072, 8.008, 8.084], [2.944, 2.283, 3.612], [9.561, 0.59, 3.831], [1.0, 0.368, 1.3], [4.021, 7.342, 7.296]], "Ti": [[1.47, 7.214, 9.111], [10.877, 9.452, 10.768], [2.55, 2.41, 7.215], [7.675, 1.584, 1.032], [4.911, 6.217, 10.264], [3.595, 10.853, 6.206], [1.631, 0.022, 8.714], [7.638, 5.619, 1.549], [9.388, 0.981, 9.765]]}}, "structure_relaxed_by_dft": {"cubic_cell_side_angstrom": 11.091, "positions_angstrom": {"La": [[6.921, 9.248, 0.613], [10.352, 2.957, 6.944], [6.704, 7.009, 4.636], [10.507, 7.772, 2.721], [1.906, 5.369, 4.963]], "Nb": [[3.438, 3.459, 10.515], [9.84, 6.857, 10.006], [4.706, 1.003, 1.263], [6.136, 10.901, 3.943], [10.309, 3.707, 3.018], [4.269, 4.9, 2.416], [7.872, 4.398, 9.65], [9.772, 6.959, 6.23], [5.241, 4.414, 7.306]], "O": [[10.654, 5.376, 6.139], [8.446, 9.262, 7.388], [0.92, 10.044, 7.246], [4.703, 1.05, 3.318], [10.634, 3.122, 1.221], [4.709, 10.427, 0.655], [0.607, 5.665, 9.782], [3.334, 9.243, 7.252], [4.431, 2.846, 6.918], [0.938, 1.38, 7.77], [5.52, 7.407, 0.357], [3.919, 5.207, 0.472], [6.464, 9.127, 9.377], [6.114, 2.43, 1.0], [10.697, 2.412, 9.63], [1.336, 3.178, 3.502], [1.596, 0.432, 10.526], [7.962, 6.734, 9.44], [2.862, 1.425, 5.338], [10.477, 10.548, 9.148], [3.384, 7.099, 9.431], [3.261, 0.581, 7.897], [8.162, 7.266, 1.849], [6.744, 5.113, 11.051], [5.959, 5.107, 5.778], [8.792, 1.731, 2.465], [5.224, 10.812, 5.63], [6.258, 9.125, 3.528], [11.04, 5.374, 3.194], [9.329, 8.674, 10.74], [1.722, 7.305, 7.5], [7.695, 0.512, 4.598], [9.059, 0.969, 7.964], [1.446, 9.159, 9.574], [7.881, 0.344, 10.707], [8.04, 6.643, 6.82], [0.172, 0.918, 2.991], [4.032, 1.715, 10.658], [2.655, 0.954, 2.002], [2.531, 3.248, 8.878], [0.808, 9.684, 1.407], [8.568, 4.482, 2.625], [6.044, 5.586, 2.686], [4.789, 4.331, 9.43], [2.437, 9.994, 4.935], [9.501, 9.938, 3.214], [1.652, 3.756, 0.1], [9.622, 4.613, 8.933], [3.883, 3.858, 4.105], [10.587, 8.757, 6.048], [3.713, 3.108, 1.77], [7.059, 3.913, 8.098], [5.729, 8.11, 6.672], [3.621, 5.482, 7.133], [8.349, 2.786, 10.544], [5.602, 6.539, 8.467], [1.449, 3.507, 6.364], [0.329, 7.623, 11.043], [3.077, 6.093, 2.932], [3.269, 7.401, 5.563], [10.357, 7.399, 8.328], [10.313, 0.297, 0.34], [6.669, 0.221, 1.977], [10.183, 0.372, 5.699], [9.9, 2.763, 4.598], [9.447, 5.332, 0.187], [9.046, 7.142, 4.493], [0.894, 7.528, 4.541]], "Ta": [[10.958, 3.98, 10.622], [10.018, 10.35, 7.226], [1.617, 8.637, 5.931], [7.078, 8.009, 8.11], [2.932, 2.261, 3.587], [9.549, 0.56, 3.854], [0.906, 0.445, 1.303], [3.975, 7.382, 7.389]], "Ti": [[1.552, 7.291, 9.349], [11.036, 9.515, 10.718], [2.534, 2.406, 7.264], [7.681, 1.596, 1.015], [4.969, 6.223, 10.344], [3.548, 10.866, 6.172], [1.707, 11.07, 8.73], [7.64, 5.609, 1.581], [9.375, 1.007, 9.779]]}}, "run_times": ["melt and quench on the learned potential PET-MAD-S 1.6 (with VASP's single points, to correct its pressure), 6 runs (96 to 102 atoms): 8,711 to 10,808 s each on 4 vCPUs (AMD EPYC).", "r²SCAN+rVV10 relaxation in VASP, 6 runs (96 to 102 atoms): 891 to 2,212 s each on 16 vCPUs (AMD EPYC, Intel Xeon).", "r²SCAN response to a field in VASP, 4 runs (96 to 102 atoms): 3,195 to 4,501 s each on 16 vCPUs (AMD EPYC, Intel Xeon).", "r²SCAN+rVV10 force constants in VASP, 4 runs (96 to 102 atoms): 849 to 1,607 s each on 16 vCPUs (AMD EPYC).", "r²SCAN+rVV10 elastic constants in VASP, 6 runs (96 to 102 atoms): 1,166 to 1,821 s each on 16 vCPUs (AMD EPYC, Intel Xeon).", "HSE06 levels in VASP, 4 runs (96 to 102 atoms): 169 to 472 s each on 16 vCPUs (AMD EPYC, Intel Xeon).", "r²SCAN optical spectrum in VASP, 4 runs (96 to 102 atoms): 1,141 to 1,254 s each on 16 vCPUs (AMD EPYC, Intel Xeon).", "r²SCAN response to a field in VASP (again, by damped steps, as the Born charges had missed their sum rule) (99 atoms): 7,347 s on 16 vCPUs (AMD EPYC)."]}